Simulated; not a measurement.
{"material": "amorphous SiO₂/largely crystalline HfO₂ with an oxide layer of 75% Be and 25% Sc", "family": "dipole layers between amorphous silica and largely crystalline hafnia", "design": {"dopant": "Sc", "codopant": "Be", "share": 75}, "added_cations_1e14_per_cm2": {"Be": 5.44, "Sc": 1.81}, "method": "Learned potentials made this structure. NEP89 quenched the two films, and PET-MAD relaxed them, and then, with every mass set to 25 u, melted the middle of the stack at 5000 K, held it at 3200 K for 4.5 ps, cooled it to 1400 K in 9 ps and then to 100 K, and relaxed it. r²SCAN at 500 eV (PAW, Γ point, dipole correction) then relaxed it for up to 12 steps, towards 0.12 eV/Å. Atoms tagged 0 stayed where the potentials put them, and those tagged 2 moved as one body. The undoped stacks' and crystalline oxides' values were calculated beforehand in the DFT code, with the same PAW files. A threshold shift is the vacuum step of a blank, which is the same stack with a layer of HfO₂, less this stack's.", "check_against_measurements": "This method missed its check: for six elements, differences between mean shifts were 0.32 V off, where 0.25 was allowed and predicting no change gives 0.44. That supports a large change's direction, and not its size. The other quantities are unchecked. No measured shift was compared for Be. Measured with Sc alone, in other stacks: −0.05 V for a whole film of its oxide, with fixed charge taken out (Adachi et al., ECS Transactions 11(4), 157, 2007).", "limits": "There is no silicon channel, gate metal or fixed charge, and the layer was put at the interface by hand. The potentials have no explicit long-range electrostatics. PET-MAD's energies favour large dipoles more than r²SCAN's do, so it probably exaggerates differences between layers. The slab's free faces can set its gap. The melt's height is fixed by an assumed volume for each oxide, which the added thickness mostly repeats.", "note": "This is one small glass. Its step scatters from glass to glass by 0.6 to 1.2 V, depending on the layer, so only the mean of many is a prediction. A state's shares are as the DFT code divides it among the atoms, and another division would give other shares.", "zero_of_the_shifts": "The blank only adds HfO₂ to HfO₂, which should shift nothing, yet its vacuum step lies 0.26 ± 0.05 V from that of the stack with no layer, for an unknown cause. So the zero of these shifts is unsure by about that much, and those from the blank were mostly more negative than the measured ones.", "threshold_shift_of_all_cells_V": {"mean": 0.051, "standard_error": 0.065, "cells": 128, "mean_from_the_stack_with_no_layer": 0.316}, "r2SCAN": {"vacuum_step_hafnia_less_silica_eV": -1.506, "slab_gap_eV": 3.925, "highest_filled_state_shares": {"O": 0.92, "Si": 0.01, "Hf": 0.0, "Be": 0.06, "Sc": 0.0}, "lowest_empty_state_shares": {"O": 0.33, "Si": 0.0, "Hf": 0.36, "Be": 0.01, "Sc": 0.29}, "threshold_shift_V": 0.078, "largest_force_left_eV_per_angstrom": 0.058, "dopants": {"Be": {"effective_coordination_number": 2.98, "oxygen_bond_angstrom": 1.553, "share_of_its_oxygens_on_Si": 0.47, "share_of_its_oxygens_on_Hf": 0.6}, "Sc": {"effective_coordination_number": 5.77, "oxygen_bond_angstrom": 2.113, "share_of_its_oxygens_on_Si": 0.33, "share_of_its_oxygens_on_Hf": 0.83}}, "Si_O_Si_bridges": 40, "oxygens_on_one_Si": 16, "O_O_bonds": 0}, "structure_from_the_learned_potentials": {"cell_angstrom": [10.5, 10.5, 28.0], "elements": "O Si Si Si O O O Si O O O Si Si O Si O Si Si Si O Si O O Si O O O Si Si O O O O O Si O O Si O O Si O O O O Si O O Si O O O O Si O Si O O O Si Si O O Si O O O O O O O O O O O O O O O Hf O O O Hf O O O Hf O O Hf O Hf O O O O Hf O O O Hf O O Hf O O Hf Hf Hf O O O Hf O Hf O O O O O Hf Hf Hf Hf O O O Hf Hf O O Hf O O O Hf Hf Hf O Hf O O O O O Be Be Be O Sc O O O O Sc Be Be O O Be", "tags": "00111100000110111001000110100110001110100111110011010100111110001101111012212111111212121221211121122221122121122121221212122111122212221121222111111111111111111", "positions_angstrom": [[3.377, 3.662, 5.909], [4.443, 4.417, 6.893], [6.799, 6.128, 9.079], [1.687, 10.495, 18.109], [7.643, 6.622, 10.349], [1.254, 5.678, 15.156], [4.053, 10.207, 8.358], [3.452, 9.07, 7.355], [10.32, 10.194, 5.723], [0.429, 7.787, 7.006], [9.6, 4.135, 7.221], [1.55, 9.616, 13.538], [4.822, 0.525, 9.544], [0.727, 4.237, 5.266], [8.114, 2.896, 12.335], [1.632, 9.843, 11.891], [0.788, 7.243, 15.26], [1.226, 7.245, 8.355], [0.24, 4.218, 8.339], [1.506, 4.427, 11.561], [5.361, 7.169, 6.838], [0.87, 9.965, 8.178], [9.397, 2.346, 5.232], [4.52, 0.086, 14.163], [0.966, 1.097, 10.021], [4.699, 8.564, 6.451], [6.3, 10.395, 9.79], [9.644, 3.925, 5.634], [10.428, 0.563, 8.853], [1.099, 7.564, 16.834], [9.028, 0.144, 9.599], [4.219, 6.012, 6.77], [7.773, 5.666, 7.865], [6.551, 6.678, 5.846], [2.12, 0.725, 11.117], [5.282, 2.094, 9.474], [10.183, 3.731, 9.756], [0.819, 9.331, 6.678], [0.255, 10.428, 14.112], [2.749, 7.837, 8.193], [1.814, 3.294, 6.112], [7.736, 9.643, 11.724], [0.503, 0.44, 17.096], [7.67, 1.738, 11.272], [6.04, 4.811, 9.688], [2.776, 3.554, 12.069], [6.019, 4.172, 6.501], [0.948, 5.666, 8.451], [7.699, 0.255, 10.555], [5.406, 9.918, 13.019], [9.992, 1.498, 7.6], [9.709, 7.566, 15.22], [1.41, 1.772, 5.702], [4.914, 3.645, 9.738], [2.364, 9.515, 6.227], [7.235, 5.285, 6.356], [2.9, 10.318, 14.084], [3.642, 0.472, 10.658], [0.692, 7.822, 9.748], [10.441, 4.203, 11.287], [8.114, 5.859, 11.71], [4.112, 3.984, 8.418], [5.928, 7.349, 8.366], [10.37, 1.303, 6.018], [3.042, 4.171, 13.568], [9.761, 3.067, 12.24], [1.483, 3.366, 7.71], [4.64, 1.715, 14.118], [1.579, 8.107, 14.146], [9.714, 5.604, 11.597], [4.05, 3.759, 11.108], [8.346, 4.826, 5.239], [7.998, 9.122, 14.016], [3.467, 5.319, 20.95], [10.466, 0.068, 20.947], [7.329, 4.674, 17.461], [6.965, 7.846, 20.76], [8.645, 4.095, 19.354], [3.098, 9.937, 17.504], [5.115, 0.216, 17.43], [5.447, 6.646, 19.047], [1.37, 9.15, 18.962], [9.12, 9.028, 18.165], [10.467, 3.845, 22.336], [5.08, 10.081, 15.579], [8.715, 2.551, 22.707], [3.659, 6.838, 17.148], [1.716, 1.181, 21.23], [1.696, 3.864, 18.635], [5.215, 7.803, 22.716], [3.467, 3.843, 22.333], [1.68, 3.015, 15.223], [5.218, 1.18, 21.23], [6.696, 7.148, 16.658], [1.806, 6.636, 19.138], [5.637, 4.155, 15.556], [3.465, 2.592, 20.747], [7.6, 3.47, 15.631], [6.944, 1.927, 17.041], [1.72, 4.991, 22.767], [3.466, 0.065, 20.944], [8.716, 6.437, 21.247], [1.715, 2.551, 22.701], [7.743, 6.959, 12.85], [10.27, 3.271, 18.648], [8.716, 10.248, 22.764], [10.467, 5.321, 20.954], [6.934, 3.019, 18.754], [10.465, 9.1, 22.343], [3.32, 8.122, 18.617], [5.092, 9.12, 18.773], [5.216, 2.55, 22.702], [10.459, 2.596, 20.749], [3.902, 3.091, 15.261], [5.217, 4.99, 22.766], [10.428, 7.575, 18.594], [10.457, 7.847, 20.761], [8.714, 7.804, 22.722], [8.775, 1.546, 19.07], [6.965, 2.594, 20.748], [6.976, 9.881, 17.498], [8.716, 1.184, 21.233], [6.929, 8.107, 18.542], [5.218, 6.432, 21.244], [6.968, 3.843, 22.335], [10.021, 8.372, 12.23], [1.921, 1.306, 19.052], [7.486, 4.366, 11.944], [3.487, 2.899, 18.593], [3.466, 9.099, 22.339], [6.968, 5.319, 20.952], [1.717, 10.246, 22.761], [7.872, 7.077, 14.936], [5.215, 10.246, 22.762], [1.714, 7.804, 22.714], [8.718, 4.992, 22.768], [8.668, 0.399, 17.407], [5.27, 5.531, 17.302], [6.966, 9.098, 22.342], [10.216, 5.384, 17.84], [1.716, 6.433, 21.244], [6.967, 0.066, 20.947], [3.464, 7.844, 20.759], [8.521, 6.723, 19.072], [8.909, 0.61, 15.466], [9.558, 2.788, 16.747], [8.583, 8.494, 12.502], [0.365, 8.326, 11.068], [6.863, 9.702, 13.024], [5.212, 1.509, 19.113], [0.258, 1.606, 15.454], [5.174, 4.049, 18.763], [3.854, 1.854, 16.886], [8.258, 5.184, 14.927], [3.492, 4.376, 16.934], [1.846, 5.536, 17.352], [9.217, 10.029, 14.448], [1.724, 4.386, 14.504], [7.751, 2.551, 13.856], [2.242, 2.015, 12.116], [8.624, 5.311, 18.303]]}, "structure_after_r2SCAN": {"cell_angstrom": [10.5, 10.5, 28.0], "elements": "O Si Si Si O O O Si O O O Si Si O Si O Si Si Si O Si O O Si O O O Si Si O O O O O Si O O Si O O Si O O O O Si O O Si O O O O Si O Si O O O Si Si O O Si O O O O O O O O O O O O O O O Hf O O O Hf O O O Hf O O Hf O Hf O O O O Hf O O O Hf O O Hf O O Hf Hf Hf O O O Hf O Hf O O O O O Hf Hf Hf Hf O O O Hf Hf O O Hf O O O Hf Hf Hf O Hf O O O O O Be Be Be O Sc O O O O Sc Be Be O O Be", "tags": "00111100000110111001000110100110001110100111110011010100111110001101111012212111111212121221211121122221122121122121221212122111122212221121222111111111111111111", "positions_angstrom": [[3.377, 3.662, 5.909], [4.443, 4.417, 6.893], [6.799, 6.122, 9.079], [1.885, 10.443, 18.137], [7.651, 6.592, 10.358], [1.412, 5.627, 15.197], [4.053, 10.207, 8.358], [3.452, 9.07, 7.355], [10.32, 10.194, 5.723], [0.429, 7.787, 7.006], [9.6, 4.135, 7.221], [1.666, 9.541, 13.516], [4.85, 0.516, 9.533], [0.727, 4.237, 5.266], [8.162, 2.86, 12.347], [1.719, 9.799, 11.872], [0.944, 7.191, 15.284], [1.226, 7.245, 8.355], [0.24, 4.218, 8.339], [1.55, 4.381, 11.557], [5.361, 7.169, 6.838], [0.87, 9.965, 8.178], [9.397, 2.346, 5.232], [4.636, 0.044, 14.157], [0.987, 1.078, 10.027], [4.699, 8.564, 6.451], [6.314, 10.37, 9.822], [9.644, 3.925, 5.634], [10.428, 0.563, 8.853], [1.275, 7.527, 16.849], [9.034, 0.149, 9.597], [4.219, 6.012, 6.77], [7.773, 5.666, 7.865], [6.551, 6.678, 5.846], [2.152, 0.706, 11.11], [5.321, 2.078, 9.412], [10.202, 3.701, 9.751], [0.819, 9.331, 6.678], [0.398, 10.365, 14.124], [2.749, 7.837, 8.193], [1.814, 3.294, 6.112], [7.834, 9.582, 11.712], [0.696, 0.37, 17.119], [7.679, 1.693, 11.315], [6.054, 4.793, 9.68], [2.819, 3.509, 12.074], [6.019, 4.172, 6.501], [0.948, 5.666, 8.451], [7.723, 0.223, 10.573], [5.532, 9.88, 13.018], [9.992, 1.498, 7.6], [9.862, 7.514, 15.252], [1.41, 1.772, 5.702], [4.938, 3.619, 9.716], [2.364, 9.515, 6.227], [7.235, 5.285, 6.356], [3.028, 10.23, 14.052], [3.682, 0.494, 10.657], [0.702, 7.824, 9.75], [10.484, 4.166, 11.279], [8.156, 5.82, 11.699], [4.112, 3.984, 8.418], [5.928, 7.349, 8.366], [10.37, 1.303, 6.018], [3.124, 4.118, 13.566], [9.803, 3.029, 12.226], [1.483, 3.366, 7.71], [4.708, 1.676, 14.104], [1.715, 8.037, 14.14], [9.755, 5.572, 11.566], [4.084, 3.697, 11.094], [8.346, 4.826, 5.239], [8.139, 9.092, 14.015], [3.672, 5.282, 20.974], [10.671, 0.031, 20.971], [7.526, 4.621, 17.489], [7.17, 7.81, 20.784], [8.838, 4.058, 19.388], [3.303, 9.902, 17.541], [5.32, 0.181, 17.435], [5.644, 6.608, 19.07], [1.57, 9.104, 18.996], [9.307, 8.992, 18.213], [10.672, 3.808, 22.36], [5.213, 10.07, 15.58], [8.92, 2.515, 22.731], [3.856, 6.801, 17.179], [1.921, 1.145, 21.254], [1.891, 3.819, 18.672], [5.42, 7.767, 22.739], [3.672, 3.807, 22.357], [1.832, 2.975, 15.29], [5.423, 1.144, 21.254], [6.886, 7.091, 16.678], [2.003, 6.6, 19.16], [5.811, 4.099, 15.586], [3.67, 2.556, 20.77], [7.776, 3.424, 15.664], [7.132, 1.884, 17.074], [1.925, 4.955, 22.791], [3.671, 0.029, 20.968], [8.921, 6.4, 21.271], [1.92, 2.514, 22.724], [7.845, 6.918, 12.858], [10.458, 3.233, 18.678], [8.922, 10.211, 22.788], [10.672, 5.284, 20.978], [7.125, 2.983, 18.786], [10.67, 9.064, 22.366], [3.533, 8.083, 18.645], [5.304, 9.08, 18.784], [5.421, 2.513, 22.726], [10.664, 2.56, 20.773], [4.064, 3.066, 15.277], [5.422, 4.954, 22.789], [10.623, 7.54, 18.618], [10.662, 7.811, 20.785], [8.919, 7.768, 22.746], [8.974, 1.504, 19.097], [7.17, 2.558, 20.771], [7.176, 9.83, 17.488], [8.921, 1.148, 21.256], [7.13, 8.067, 18.552], [5.424, 6.396, 21.267], [7.173, 3.807, 22.359], [10.15, 8.334, 12.29], [2.117, 1.258, 19.072], [7.527, 4.328, 11.949], [3.683, 2.858, 18.613], [3.671, 9.063, 22.363], [7.173, 5.283, 20.976], [1.922, 10.21, 22.785], [8.032, 7.02, 14.94], [5.42, 10.21, 22.786], [1.919, 7.768, 22.738], [8.923, 4.956, 22.792], [8.862, 0.36, 17.43], [5.456, 5.487, 17.33], [7.172, 9.062, 22.365], [10.41, 5.325, 17.87], [1.922, 6.397, 21.268], [7.172, 0.03, 20.971], [3.669, 7.808, 20.782], [8.722, 6.675, 19.093], [9.073, 0.566, 15.483], [9.749, 2.706, 16.775], [8.703, 8.457, 12.514], [0.444, 8.3, 11.092], [6.984, 9.641, 13.033], [5.407, 1.469, 19.133], [0.442, 1.534, 15.48], [5.364, 4.012, 18.788], [4.064, 1.831, 16.898], [8.431, 5.139, 14.946], [3.671, 4.34, 16.962], [2.024, 5.487, 17.384], [9.361, 9.99, 14.454], [1.863, 4.329, 14.546], [7.84, 2.522, 13.88], [2.262, 1.976, 12.139], [8.823, 5.264, 18.334]]}, "run_times": ["melt and quench of 2 cells with the learned potential PET-MAD, 64 runs (161 atoms): 1,920 to 4,810 s each on 4 vCPUs (AMD EPYC, Intel Xeon).", "r²SCAN relaxation, 128 runs (161 atoms): 111 to 1,269 s each on 16 vCPUs (AMD EPYC, Intel Xeon).", "HSE06 single point, 4 runs (161 atoms): 605 to 812 s each on 16 vCPUs (AMD EPYC, Intel Xeon)."]}